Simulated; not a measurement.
{"formula": "BeO", "space_group": "P6_3mc", "property": "relaxed structure and ground state", "method": {"name": "vdW-DF2", "program": "VASP 6.6.1", "in_general": "The crystal is relaxed with density functional theory in VASP, a plane-wave PAW code, using vdW-DF2, a nonlocal van der Waals functional, with spin. DFT starts from a learned potential's guess (PET-MAD or PET-OMat) where that lies near the starting structure, and from the starting structure too where the guess goes far. A few collinear magnetic orders are tried wherever a moment survives, and the relaxation keeps the starting symmetry unless such an order lowers it. All this is at 0 K, for perfectly ordered crystals, without zero-point energy, spin–orbit coupling or a Hubbard U. VASP gives the energies, forces and stresses, and our own optimiser moves the atoms and the cell, with the stress corrected for the finite cutoff."}, "values": {"volume_Å3_per_atom": 7.2, "density_g_per_cm3": 2.88, "formation_energy_eV_per_atom": -3.103, "band_gap_eV": 7.65, "least_direct_gap_eV": 7.65, "magnetic_order": "none"}, "structure": {"cell": {"a": 2.735, "c": 4.45}, "sites": [["Be", "2b", "1/3", "2/3", 0], ["O", "2b", "1/3", "2/3", 0.3773]], "relaxed_in": "vdW-DF2", "starting_structure": "a measured one from the Crystallography Open Database", "before_relaxation": {"space_group": "P6_3mc", "cell": {"a": 2.698, "c": 4.38}, "sites": [["Be", "2b", "1/3", "2/3", 0], ["O", "2b", "1/3", "2/3", 0.378]]}}, "measured": ["Measured at an unlisted temperature: a = 2.698 Å and c = 4.380 Å (Wyckoff, Crystal Structures, volume 1, 1963; COD 9008861). The relaxed volume is 4.4% larger. In the measured cell, the relaxed fractional coordinates put every atom within 0.01 Å of its measured place."], "notes_on_the_results": {"notes": ["Relaxed BeO: space group P6_3mc, 4 atoms in the primitive cell, 7.20 Å³ per atom, 2.88 g/cm³", "Neighbours: Be has 4 O (3 at 1.67 and 1 at 1.68 Å) [BeO₄ tetrahedron]. O has 4 Be (3 at 1.67 and 1 at 1.68 Å). The shortest Be–Be distance is 2.73 Å.", "Formation energy: −3.103 eV per atom, from hcp Be (space group P6_3/mmc) and O₂ molecules.", "Magnetism: no moments survive from a start with parallel spins.", "Band gap (vdW-DF2): 7.65 eV, direct, at Γ."]}, "run_times": {"this_calculation": ["VASP, vdW-DF2 single point, 2 runs (4 atoms): 15 s (847 k-points) and 16 s (196 k-points, spin-polarised, light settings) on 16 vCPUs (AMD EPYC).", "The learned potential PET-OMat, finite-difference Hessian to precondition DFT's relaxation (4 atoms): 10 s on 4 vCPUs (AMD EPYC).", "VASP, vdW-DF2 relaxation (4 atoms, 196 k-points, 3 steps): 18 s on 16 vCPUs (AMD EPYC).", "VASP, vdW-DF2 single point with band energies (4 atoms, 405 k-points, bands at 158 k-points): 21 s on 16 vCPUs (AMD EPYC).", "Together these used 19 vCPU-minutes."]}}